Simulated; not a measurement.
{"film": "amorphous As₂Se₃", "guest": "Re", "method": "Plane-wave PAW DFT in our DFT code, at Γ, in fixed periodic cells with one added atom of the guest. Many starts were proposed by a learned potential, and r²SCAN found every structure here, with a cutoff of 330 eV, coarse grids and a held total spin. Energies are single points at those structures, with a free spin and the program's search for lower electronic states, in r²SCAN, r²SCAN+rVV10 and PBEsol at 570 eV, and in HSE06 and DD-PBE0 at 510 eV. (The cutoffs are smooth, and the program's warnings quote their upper ends, 10% higher.) Another method may prefer another site, spin or path than r²SCAN's. DD-PBE0 is PBE0 with 1/ε∞ of exact exchange, here 0.13. A full shell with a wide gap was tested for a magnetic state only in r²SCAN. There is no spin–orbit coupling, and no thermal or zero-point term. A cell's highest filled and lowest empty Kohn–Sham levels are given where they lie at the guest, shifted for its images, which can put them outside the gap.", "cells": "The film is modelled by 6 periodic cells, with no surface, which were chosen from 10 for a low energy and a wide gap. First a learned NEP potential quenched them from the melt at a median rate of about 0.5 K/ps under 0.3 GPa, and the learned PET-MAD-S 1.6 annealed those. r²SCAN, in an earlier build of our DFT code, then aged each by keeping whichever of over 100 local disturbances lowered it, and r²SCAN+rVV10 relaxed it to zero stress. This record uses 2 of them.", "check_against_measurements": "We found no measured energy of solution or charge level to check these against. The charges missed their comparison: cells with Cu, Ag or Au are stablest at −1 at mid-gap, while tracers of all three drift as about +1 in the real glass. In HSE06, +1 lies under 0.1 eV higher (4% of the gap or less). The guest's Bader charge is nearly the same at both, so the glass holds the two further electrons. Ten ions' bonds in silica, two silicate glasses and As₂Se₃ were a mean of 3.7% from those in X-ray absorption, and mostly too long, which missed our mark of 3%. The measured ions have compensating charges nearby, which these lack, and six are in a glass of another composition.", "known_errors": "Cells scatter by a median 0.14 eV, and in 10 trials another seed's first search moved the stablest energy by a mean of 0.15 eV (each about 6% of a typical one), and at worst by 0.65 eV. In cells four times as large, 9 energies at charge +1 moved by a mean of 0.02 eV (about 1%), 16 at +2 by 0.10 eV (2%), and 10 at higher charges by 0.25 eV (5%), and at worst by 0.53 eV. About a tenth of charged sites have a potential that is centred away from the guest, and can be further off. VASP's r²SCAN, at the same structures, differed from 21 energies of solution by a mean of 0.04 eV (1.5%). A search twice as hard found a site over 0.1 eV lower for 16 of 81 charges, and ended that much higher for 3. Real films have rarer and deeper sites, and other defects, than a few small cells do, and their density may differ.", "film_alone": {"atoms_in_a_cell": {"As": 42, "Se": 63}, "density_g_per_cm3": 4.47, "r²SCAN_permittivity_at_Γ_as_a_median_of_three_cells": {"static": 10.57, "optical": 7.47}, "gap_at_Γ_eV": {"r²SCAN": 1.52, "r²SCAN+rVV10": 1.5, "PBEsol": 1.23, "HSE06": 2.0, "DD-PBE0": 2.0}, "flaws_summed_over_these_cells": {"As with 4 bonds": 1, "Se with 3 bonds": 2, "Se with 1 bonds": 1}}, "definitions": "An energy of solution is that of moving one atom from its own crystal (hcp Re, relaxed in each semilocal method on a dense mesh), or from the vacuum, to the lowest site found in a cell. Any electrons go to or from the middle of that method's gap. A real contact sets another Fermi level, and each eV higher adds the charge × 1 eV, so a negative energy needn't mean that the metal dissolves. A charge is the whole cell's, and needn't be the guest's oxidation state. Its images are corrected by Kumagai and Oba's scheme. Charges from 0 to +5 were tried. A learned potential relaxed over 100 starts in a cell, in its voids and its bonds, and at each charge r²SCAN relaxed the lowest few and some others. The guest replaces no atom, so a slow reaction with the film could end lower. A charge has values only if r²SCAN leaves no loose electron, hole or spin in the film in at least half of the cells, though the film's own bonds may take up or give a pair of electrons. A level under 0 or over the gap lies in a band. Two of the film's atoms count as bonded up to 0.33 Å over their covalent radii's sum, unless both are Si, Ge, B or P and they share two or more N, O or C neighbours. A bond is listed as broken or made only if their distance also changes by over 0.5 Å, and a metal's contacts with metals, Si or Ge aren't listed.", "stablest_charge_at_mid-gap": {"r²SCAN": "0", "r²SCAN+rVV10": "0", "PBEsol": "0", "HSE06": "0", "DD-PBE0": "0"}, "its_mean_energy_of_solution_eV": {"from_its_crystal": {"r²SCAN": 0.37, "r²SCAN+rVV10": 0.38, "PBEsol": 0.28}, "from_the_free_atom": {"r²SCAN": -7.13, "r²SCAN+rVV10": -7.58, "PBEsol": -8.5, "HSE06": -6.34, "DD-PBE0": -6.77}}, "references'_moments_μB": {"the_free_atom": 5.0}, "mean_charge_levels_over_the_valence_edge_eV": {"r²SCAN": {"+5/+3": -0.43, "+3/+2": -0.14, "+2/+1": 0.15, "+1/0": 0.59}, "r²SCAN+rVV10": {"+5/+3": -0.44, "+3/+2": -0.14, "+2/+1": 0.15, "+1/0": 0.58}, "PBEsol": {"+5/+3": -0.42, "+3/+2": -0.14, "+2/+1": 0.09, "+1/0": 0.52}, "HSE06": {"+5/+3": -0.12, "+3/+2": -0.02, "+2/+1": 0.39, "+1/0": 0.99}, "DD-PBE0": {"+5/+3": -0.1, "+3/+2": 0.09, "+2/+1": 0.41, "+1/0": 0.93}}, "methods_agree_on": {"the_stablest_charge": true, "the_sign_from_its_crystal": true, "the_sign_from_the_free_atom": true}, "by_charge": {"0": {"mean_from_its_crystal_eV": {"r²SCAN": 0.37, "r²SCAN+rVV10": 0.38, "PBEsol": 0.28}, "mean_from_the_free_atom_eV": {"r²SCAN": -7.13, "r²SCAN+rVV10": -7.58, "PBEsol": -8.5, "HSE06": -6.34, "DD-PBE0": -6.77}, "r²SCAN_lowest_sites": {"cell 1": {"from_its_crystal_eV": 0.62, "film's_bonds_changed": {"broken": {"As–Se": 5, "Se–Se": 1}, "made": {"As–Se": 3}}, "neighbours_Å": "Se 2.47, Se 2.50, As 2.50, As 2.52, Se 2.52, Se 2.56, Se 2.69", "guest's_Bader_charge_e": 0.74, "cell's_moment_μB": 1.0, "guest's_Hirshfeld_moment_μB": 0.58, "highest_filled_level": {"over_the_film's_valence_edge_eV": 0.24, "share_on_the_guest": 0.18}, "lowest_empty_level": {"over_the_film's_valence_edge_eV": 0.9, "share_on_the_guest": 0.36}, "atoms_within_3.6_Å_of_the_guest_xyz": "Se 0.97 -1.62 1.60; Se -2.06 -1.20 -0.74; As 1.96 1.36 0.75; As -1.21 0.78 2.07; Se -1.14 2.24 0.14; Se 1.22 -2.12 -0.74; Se -0.20 0.71 -2.59"}, "cell 2": {"from_its_crystal_eV": 0.13, "film's_bonds_changed": {"broken": {"As–Se": 8, "Se–Se": 1}, "made": {"As–Se": 7}}, "neighbours_Å": "Se 2.41, Se 2.46, Se 2.47, As 2.56, As 2.59, Se 2.59, Se 2.61", "guest's_Bader_charge_e": 0.85, "cell's_moment_μB": 1.0, "guest's_Hirshfeld_moment_μB": 0.35, "lowest_empty_level": {"over_the_film's_valence_edge_eV": 0.64, "share_on_the_guest": 0.24}, "atoms_within_3.6_Å_of_the_guest_xyz": "Se 1.99 0.24 -1.34; Se -0.21 2.29 0.85; Se -1.58 0.58 -1.81; As -0.71 -1.58 -1.88; As 1.17 0.27 2.29; Se -1.83 -0.72 1.69; Se 1.05 -1.98 1.34"}}}, "+1": {"mean_from_its_crystal_eV": {"r²SCAN": 0.54, "r²SCAN+rVV10": 0.55, "PBEsol": 0.38}, "mean_from_the_free_atom_eV": {"r²SCAN": -6.96, "r²SCAN+rVV10": -7.41, "PBEsol": -8.41, "HSE06": -6.33, "DD-PBE0": -6.7}, "r²SCAN_lowest_sites": {"cell 1": {"from_its_crystal_eV": 0.75, "charge_correction_in_that_eV": 0.08, "film's_bonds_changed": {"broken": {"As–Se": 3}, "made": {"As–Se": 1}}, "neighbours_Å": "As 2.39, As 2.52, Se 2.54, Se 2.54, Se 2.56, Se 2.57, Se 2.58", "guest's_Bader_charge_e": 0.67, "cell's_moment_μB": 0, "highest_filled_level": {"over_the_film's_valence_edge_eV": 0.17, "share_on_the_guest": 0.28}, "atoms_within_3.6_Å_of_the_guest_xyz": "As 1.98 1.35 -0.02; As -0.89 0.58 2.29; Se -0.73 0.62 -2.35; Se -1.16 2.20 0.49; Se 1.00 -1.83 1.47; Se -2.17 -1.37 -0.08; Se 0.94 -2.25 -0.82"}, "cell 2": {"from_its_crystal_eV": 0.34, "charge_correction_in_that_eV": 0.14, "film's_bonds_changed": {"broken": {"As–Se": 8}, "made": {"As–Se": 5}}, "neighbours_Å": "Se 2.32, Se 2.44, As 2.49, As 2.58, Se 2.60, Se 2.63, Se 2.64", "guest's_Bader_charge_e": 0.74, "cell's_moment_μB": 0, "lowest_empty_level": {"over_the_film's_valence_edge_eV": 0.73, "share_on_the_guest": 0.29}, "atoms_within_3.6_Å_of_the_guest_xyz": "Se -0.46 -0.87 2.10; Se 0.16 -1.85 -1.59; As 2.49 -0.19 0.02; As -1.42 2.14 0.26; Se 1.62 1.86 0.83; Se -2.02 -1.46 -0.83; Se -0.34 1.80 -1.90"}}}, "+2": {"mean_from_its_crystal_eV": {"r²SCAN": 1.16, "r²SCAN+rVV10": 1.16, "PBEsol": 0.9}, "mean_from_the_free_atom_eV": {"r²SCAN": -6.35, "r²SCAN+rVV10": -6.8, "PBEsol": -7.89, "HSE06": -5.72, "DD-PBE0": -6.11}, "r²SCAN_lowest_sites": {"cell 1": {"from_its_crystal_eV": 1.15, "charge_correction_in_that_eV": 0.36, "film's_bonds_changed": {"broken": {"As–Se": 5}, "made": {"As–Se": 2}}, "neighbours_Å": "Se 2.46, Se 2.49, As 2.53, Se 2.55, As 2.57, Se 2.58, Se 2.61", "guest's_Bader_charge_e": 0.74, "cell's_moment_μB": 1.0, "guest's_Hirshfeld_moment_μB": 0.56, "highest_filled_level": {"over_the_film's_valence_edge_eV": -0.19, "share_on_the_guest": 0.24}, "lowest_empty_level": {"over_the_film's_valence_edge_eV": 0.49, "share_on_the_guest": 0.34}, "atoms_within_3.6_Å_of_the_guest_xyz": "Se 1.13 -1.69 1.38; Se -2.16 -1.23 -0.16; As -0.82 0.64 2.30; Se -1.04 2.27 0.52; As 2.10 1.46 -0.26; Se 0.96 -2.22 -0.89; Se -0.69 0.71 -2.42"}, "cell 2": {"from_its_crystal_eV": 1.16, "charge_correction_in_that_eV": 0.46, "film's_bonds_changed": {"broken": {"As–Se": 7}, "made": {"As–Se": 6}}, "neighbours_Å": "Se 2.23, Se 2.42, As 2.50, Se 2.55, Se 2.59, Se 2.72", "guest's_Bader_charge_e": 0.86, "cell's_moment_μB": 1.0, "guest's_Hirshfeld_moment_μB": 0.46, "lowest_empty_level": {"over_the_film's_valence_edge_eV": 0.05, "share_on_the_guest": 0.3}, "atoms_within_3.6_Å_of_the_guest_xyz": "Se -0.50 -1.90 -1.06; Se 0.35 1.57 -1.80; As 2.44 -0.15 0.51; Se -0.69 -0.73 2.34; Se -2.35 1.00 0.37; Se 1.43 1.88 1.36; As -1.69 1.53 2.74"}}}, "+3": {"mean_from_its_crystal_eV": {"r²SCAN": 2.06, "r²SCAN+rVV10": 2.05, "PBEsol": 1.65}, "mean_from_the_free_atom_eV": {"r²SCAN": -5.44, "r²SCAN+rVV10": -5.91, "PBEsol": -7.13, "HSE06": -4.7, "DD-PBE0": -5.2}, "r²SCAN_lowest_sites": {"cell 1": {"from_its_crystal_eV": 2.04, "charge_correction_in_that_eV": 0.87, "film's_bonds_changed": {"broken": {"As–Se": 5}, "made": {"As–Se": 2}}, "neighbours_Å": "Se 2.39, Se 2.39, As 2.56, Se 2.57, Se 2.59, Se 2.67, As 2.70", "guest's_Bader_charge_e": 0.79, "cell's_moment_μB": 0, "lowest_empty_level": {"over_the_film's_valence_edge_eV": -0.11, "share_on_the_guest": 0.34}, "atoms_within_3.6_Å_of_the_guest_xyz": "Se -2.11 -1.11 -0.18; Se 1.19 -1.56 1.36; As -0.77 0.73 2.33; Se -0.93 2.33 0.52; Se 1.02 -2.20 -0.91; Se -0.57 0.78 -2.49; As 2.17 1.56 -0.39"}, "cell 2": {"from_its_crystal_eV": 2.08, "charge_correction_in_that_eV": 1.0, "film's_bonds_changed": {"broken": {"As–Se": 8}, "made": {"As–Se": 7}}, "neighbours_Å": "Se 2.25, Se 2.28, Se 2.51, As 2.53, Se 2.71, Se 2.75", "guest's_Bader_charge_e": 0.87, "cell's_moment_μB": 0, "lowest_empty_level": {"over_the_film's_valence_edge_eV": 0.08, "share_on_the_guest": 0.31}, "atoms_within_3.6_Å_of_the_guest_xyz": "Se 0.58 1.22 -1.80; Se -0.57 -2.06 -0.81; Se -2.30 0.89 0.49; As 2.39 -0.24 0.80; Se 1.27 1.74 1.65; Se -0.77 -0.87 2.49"}}}, "+5": {"mean_from_its_crystal_eV": {"r²SCAN": 4.45, "r²SCAN+rVV10": 4.44, "PBEsol": 3.73}, "mean_from_the_free_atom_eV": {"r²SCAN": -3.05, "r²SCAN+rVV10": -3.52, "PBEsol": -5.06, "HSE06": -2.45, "DD-PBE0": -2.99}, "r²SCAN_lowest_sites": {"cell 1": {"from_its_crystal_eV": 4.42, "charge_correction_in_that_eV": 2.13, "film's_bonds_changed": {"broken": {"As–Se": 6}, "made": {"As–Se": 5, "Se–Se": 1}}, "neighbours_Å": "Se 2.39, Se 2.42, Se 2.44, As 2.54, Se 2.56, Se 2.61", "guest's_Bader_charge_e": 0.83, "cell's_moment_μB": 0, "lowest_empty_level": {"over_the_film's_valence_edge_eV": -0.26, "share_on_the_guest": 0.3}, "atoms_within_3.6_Å_of_the_guest_xyz": "Se 1.91 -1.22 -0.77; Se -0.75 2.20 -0.66; Se -1.17 -0.93 -1.93; As -2.29 -0.77 0.79; Se 1.73 1.65 0.92; Se 0.69 -0.88 2.36"}, "cell 2": {"from_its_crystal_eV": 4.49, "charge_correction_in_that_eV": 2.31, "film's_bonds_changed": {"broken": {"As–Se": 5, "As–As": 1, "Se–Se": 1}, "made": {"As–Se": 7, "Se–Se": 1}}, "neighbours_Å": "Se 2.23, As 2.41, Se 2.44, Se 2.57, As 2.60, Se 2.76", "guest's_Bader_charge_e": 0.76, "cell's_moment_μB": 0, "lowest_empty_level": {"over_the_film's_valence_edge_eV": -0.26, "share_on_the_guest": 0.28}, "atoms_within_3.6_Å_of_the_guest_xyz": "Se 1.25 0.07 -1.84; As 0.84 -2.11 0.82; Se -1.98 -1.05 -0.95; Se 1.57 1.63 1.23; As -1.64 1.81 0.88; Se -0.68 -1.18 2.40"}}}}, "charges_with_no_value": {"+4": "In r²SCAN a hole lies in the film, or in a new bond between its anions, in most or all of the cells."}, "doubts": ["Some of these results are doubtful; see the notes after them."], "notes_on_the_results": {"doubts": ["No lower charge than the stablest was tried.", "At charge 0 in cell 1, the guest binds to or undoes a flaw of the cell's own (As with 4 bonds, Se with 3 bonds), which may hold some of the charge, and may be rarer in a real film.", "At charge 0 in cell 2, the guest binds to or undoes a flaw of the cell's own (Se with 1 bonds), which may hold some of the charge, and may be rarer in a real film.", "At charge +1 in cell 1, the guest binds to or undoes a flaw of the cell's own (As with 4 bonds), which may hold some of the charge, and may be rarer in a real film.", "At charge +1 in cell 2, the guest binds to or undoes a flaw of the cell's own (Se with 1 bonds), which may hold some of the charge, and may be rarer in a real film.", "At charge +2 in cell 1, the guest binds to or undoes a flaw of the cell's own (Se with 3 bonds), which may hold some of the charge, and may be rarer in a real film.", "At charge +2 in cell 2, the guest binds to or undoes a flaw of the cell's own (Se with 1 bonds, Se with 3 bonds), which may hold some of the charge, and may be rarer in a real film.", "At charge +3 in cell 1, the guest binds to or undoes a flaw of the cell's own (Se with 3 bonds), which may hold some of the charge, and may be rarer in a real film.", "At charge +3 in cell 2, the guest binds to or undoes a flaw of the cell's own (Se with 1 bonds, Se with 3 bonds), which may hold some of the charge, and may be rarer in a real film.", "At charge +5 in cell 1, the guest binds to or undoes a flaw of the cell's own (As with 4 bonds), which may hold some of the charge, and may be rarer in a real film.", "At charge +5 in cell 2, the guest binds to or undoes a flaw of the cell's own (Se with 1 bonds, Se with 3 bonds), which may hold some of the charge, and may be rarer in a real film."]}, "run_times": ["the guest's starting places, by geometry alone, 2 runs: 12 to 14 s each on 4 vCPUs (AMD EPYC 9755).", "relaxations with a learned potential, and not DFT, 24 runs (106 atoms): 5 to 24 s each on one shared H100.", "relaxations at each charge, in r²SCAN at the searches' cutoff, in our DFT code, 2 runs (106 atoms): 450 to 458 s each on one H100.", "single points in r²SCAN, then r²SCAN+rVV10, then PBEsol, with the search for lower states, in our DFT code, 14 runs (105 to 106 atoms): 141 to 1,486 s each on 8 vCPUs (AMD EPYC, AMD EPYC 9755).", "single points in HSE06, then DD-PBE0, with the search for lower states, in our DFT code, 2 runs (105 atoms): 23 to 62 s each on one H200.", "relaxations at each charge, in r²SCAN at the searches' cutoff, in our DFT code, 2 runs (106 atoms): 6,081 to 6,373 s each on 4 vCPUs (AMD EPYC 9755).", "single points in HSE06, then DD-PBE0, with the search for lower states, in our DFT code, 12 runs (106 atoms): 49 to 97 s each on one H100.", "relaxations of the film with the guest taken out, in r²SCAN at the searches' cutoff, in our DFT code, 2 runs (105 atoms): 1,642 to 1,859 s each on 4 vCPUs (AMD EPYC 9755).", "single points in r²SCAN, with the search for lower states, in our DFT code, 2 runs (105 atoms): 629 to 1,152 s each on 8 vCPUs (AMD EPYC 9755).", "the free atom in r²SCAN, in our DFT code (1 atoms): 25 s on 8 vCPUs (AMD EPYC).", "the free atom in r²SCAN+rVV10, in our DFT code (1 atoms): 38 s on 8 vCPUs (AMD EPYC).", "the free atom in PBEsol, in our DFT code (1 atoms): 18 s on 8 vCPUs (AMD EPYC).", "the free atom in HSE06, in our DFT code (1 atoms): 29 s on 8 vCPUs (AMD EPYC).", "the free atom in DD-PBE0, in our DFT code (1 atoms): 48 s on 8 vCPUs (AMD EPYC 9755).", "the guest's own crystal, relaxed in r²SCAN, in our DFT code (2 atoms): 18 s on 8 vCPUs (AMD EPYC).", "the guest's own crystal, relaxed in r²SCAN+rVV10, in our DFT code (2 atoms): 19 s on 8 vCPUs (AMD EPYC).", "the guest's own crystal, relaxed in PBEsol, in our DFT code (2 atoms): 13 s on 8 vCPUs (AMD EPYC)."]}